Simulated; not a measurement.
{"formula": "YbP", "space_group": "Fm-3m", "property": "relaxed structure and ground state", "method": {"name": "PBE", "program": "dft", "in_general": "The crystal is relaxed with density functional theory in a plane-wave PAW code, using PBE, a GGA functional, with spin. DFT starts from a learned potential's guess (PET-MAD or PET-OMat) where that lies near the starting structure, and from the starting structure too where the guess goes far. A few collinear magnetic orders are tried wherever a moment survives, and the relaxation keeps the starting symmetry unless such an order lowers it. All this is at 0 K, for perfectly ordered crystals, without zero-point energy, spin–orbit coupling, a Hubbard U or long-range dispersion forces."}, "notes": ["Yb's 4f electrons are in the valence. Functionals often place such levels poorly, and we haven't tested PBE on them."], "values": {"volume_Å3_per_atom": 22.13, "density_g_per_cm3": 7.66, "formation_energy_eV_per_atom": -1.193, "band_gap_eV": 0.0, "magnetic_order": "none"}, "structure": {"cell": {"a": 5.615}, "sites": [["Yb", "4a", 0, 0, 0], ["P", "4b", 0.5, 0.5, 0.5]], "relaxed_in": "PBE", "starting_structure": "a calculated one from the Materials Project", "before_relaxation": {"space_group": "Fm-3m", "cell": {"a": 5.8}, "sites": [["Yb", "4a", 0, 0, 0], ["P", "4b", 0.5, 0.5, 0.5]]}}, "notes_on_the_results": {"notes": ["Relaxed YbP: space group Fm-3m, 2 atoms in the primitive cell, 22.13 Å³ per atom, 7.66 g/cm³", "Neighbours: Yb has 6 P at 2.81 Å [YbP₆ octahedron]. P has 6 Yb at 2.81 Å. The shortest Yb–Yb distance is 3.97 Å.", "Formation energy: −1.193 eV per atom, from fcc Yb (space group Fm-3m) and black P (space group Cmce; measured enthalpies usually start from red P or else from white P, which lies higher).", "Magnetism: no moments. No lower state came from starting with parallel or opposed spins.", "Band gap (PBE): none, so it is a metal. The density of states at the Fermi level, averaged over about 0.1 eV, is 1.59 per eV per atom."]}, "run_times": {"this_calculation": ["PBE single point, 8 runs: from 1 s (2 atoms, 11×11×11 k-mesh, light settings) to 23 s (4 atoms, 864 k-points, spin-polarised, light settings) on 4 vCPUs (AMD EPYC), summing to 58 s.", "PBE relaxation, 2 runs (2 atoms): 5 s (12×12×12 k-mesh, 5 steps) and 5 s (17×17×17 k-mesh, 2 steps) on 4 vCPUs (AMD EPYC).", "PBE single point with band energies (2 atoms, 1,024 k-points, bands at 177 k-points): 2 s on 4 vCPUs (AMD EPYC).", "Together these used 4.7 vCPU-minutes."]}}